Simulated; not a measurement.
{"material": "Ru(0001) on YAlO₃(010) (orthorhombic perovskite structure)", "family": "metal films on oxides and halides", "design": {"metal": "Ru(0001)", "substrate": "YAlO3(010)"}, "interface": "Ru(0001) on YAlO₃(010) (orthorhombic perovskite structure)", "metal_structure": "hcp", "model": "A clean film on a clean face, at 0 K. It is strained to a common cell with at least six of its atoms to a layer, and never to a smaller one or a multiple of that, even where the two lattices match, so it usually meets the face at many different sites. The work of adhesion is the work to part them, or twice the metal's surface energy if that is less. The contact angle follows from it by the Young–Dupré equation.", "method": "r²SCAN+rVV10 with PAW at 450 eV, in the DFT code. The learned potential PET-MAD searched for the face's reconstruction and the film's placing, and DFT relaxed the lowest that it found, with the ceramic's lower half held and the film's outer layers rigid. There is no dipole correction. The ceramic's surface energy is that of the lowest reconstruction that PET-MAD found in short searches of the face's smallest cell and of larger ones, by r²SCAN+rVV10, with its own PAW datasets and a smooth cutoff centred on 540 eV. It was relaxed on the slab's top, and the underside's share was taken off, so that the value is for a slab with it on both faces. A longer search might lower it. Each material's crystal, the ceramic's surface energy, the metal's and an insulator's band edges were calculated once beforehand, and aren't among this design's timed runs. The crystals and edges are from the DFT code, and a surface energy whose method isn't given above is from the DFT code.", "check_against_measurements": {"summary": "The work of adhesion was compared with published wetting, mostly read at second hand (Harding 1970, Ogino 1973, Li 1992, Gladkikh 2015, and others). Nearly all is of liquid drops, whose works were divided by 0.78, the median ratio of the liquids' measured tensions to the calculated surface energies. On 46 pairs, changes were 0.73 J/m² off, against 0.84 for predicting none, but changes of substrate alone were no better than predicting none, and Fe, Co and Ni on silica came out about 1 J/m² too low. So the least change is supported only for a change of metal. A single contact angle, fitted to all pairs, does better, at 0.60. Pairs that reacted in the laboratory were left out, though some are allowed here, such as Ti on MgO. The angle was not scored, and the height and the barrier are unchecked. Three pairs that were found later, on Y₂O₃ and BaTiO₃, were missed by 0.4 to 0.6 J/m², and leave those figures nearly as they are. Only 16 of the listed crystals were compared, so the rest are unchecked, as are films of Sb, Bi and compounds.", "properties": {"work of adhesion": {"bar": "missed, with an error in a change of 0.73 J/m² where at most 0.45 was allowed, and 73% of signs right where 80% were needed", "least_change_taken_as_resolved": "0.8 J/m²"}}, "failed": {"a work of adhesion's change between two substrates": "an error in a change of 0.68 J/m², against a bar of 0.45 and 0.60 for predicting no change"}}, "warnings": ["This face is polar, so half of its outermost plane was moved to the slab's other side. A real one may be compensated otherwise."], "caution": "Some of these results are doubtful; see the notes after them.", "work_of_adhesion_J_per_m2": null, "work_to_part_J_per_m2": null, "work_to_part_before_sides_relax_J_per_m2": null, "work_to_part_by_PET_MAD_J_per_m2": null, "given_back_as_sides_relax_J_per_m2": null, "contact_angle_degrees": null, "metal_surface_energy_J_per_m2": 3.24, "ceramic_surface_energy_mean_of_both_faces_J_per_m2": 1.95, "first_layer_above_highest_ceramic_atom_angstrom": 2.02, "first_layer_to_nearest_ceramic_atom": {"Ru–Al": {"least_angstrom": 2.39, "mean_angstrom": 2.96, "film_atoms": 13, "film_atoms_near_the_least": 7, "near_means_within_angstrom": 0.35}, "Ru–O": {"least_angstrom": 2.04, "mean_angstrom": 2.77, "film_atoms": 13, "film_atoms_near_the_least": 5, "near_means_within_angstrom": 0.35}, "Ru–Y": {"least_angstrom": 3.87, "mean_angstrom": 4.17, "film_atoms": 13, "film_atoms_near_the_least": 7, "near_means_within_angstrom": 0.35}}, "in_the_top_angstrom_of_a_cell_of_the_bare_face": "2 O and 1 Al, for the reconstruction under the film", "area_angstrom2": 82.3, "film_principal_strains": [0.0527, -0.0438], "angle_as_laid_between_film_shortest_in_plane_bond_and_face_shortest_repeat_degrees": 8.4, "k_mesh": [4, 3, 1], "electron_barrier_with_HSE06_edges_eV": null, "ceramic_HSE06_gap_on_its_mesh_eV": 7.38, "barrier_range_over_the_middle_atoms_eV": null, "barrier_definition": "The bulk's HSE06 conduction edge, lined up on the electrostatic potential at the slab's middle atoms, less the slab's r²SCAN+rVV10 Fermi level. The range is the span of those atoms' line-ups. That span is between single sites of a thin, relaxed slab, and isn't the mean's error. In 173 test designs the innermost atoms alone moved the mean by at most about 0.25 eV.", "bulk_HSE06_and_r2SCAN_edges_seconds_on_16_CPUs": 37, "crystals": ["YAlO₃ is indexed in Pnma, with a = 5.310 Å, b = 7.362 Å, c = 5.168 Å, as DFT relaxed it. It started from the Materials Project's entry mp-3792, which PET-MAD relaxed first."], "structure_relaxed_by_PET_MAD": {"cell_angstrom": [[5.168, 5.31, 0.0], [-10.337, 5.31, 0.0], [0.0, 0.0, 34.409]], "elements": ["Al", "Al", "Al", "O", "O", "O", "O", "O", "O", "Y", "Y", "Y", "Y", "Y", "Y", "O", "O", "O", "O", "O", "O", "O", "O", "O", "O", "O", "O", "Al", "Al", "Al", "Al", "Al", "Al", "O", "O", "O", "O", "O", "O", "Y", "Y", "Y", "Y", "Y", "Y", "O", "O", "O", "O", "O", "O", "O", "O", "O", "O", "O", "O", "Al", "Al", "Al", "Al", "Al", "Al", "O", "O", "O", "O", "O", "O", "Y", "Y", "Y", "Y", "Y", "Y", "O", "O", "O", "O", "O", "O", "O", "O", "O", "O", "O", "O", "Al", "Al", "Al", "Al", "Al", "Al", "O", "O", "O", "O", "O", "O", "Y", "Y", "Y", "Y", "Y", "Y", "O", "O", "O", "O", "O", "O", "O", "O", "O", "O", "O", "O", "Al", "Al", "Al", "Ru", "Ru", "Ru", "Ru", "Ru", "Ru", "Ru", "Ru", "Ru", "Ru", "Ru", "Ru", "Ru", "Ru", "Ru", "Ru", "Ru", "Ru", "Ru", "Ru", "Ru", "Ru", "Ru", "Ru", "Ru", "Ru", "Ru", "Ru", "Ru", "Ru", "Ru", "Ru", "Ru", "Ru", "Ru", "Ru", "Ru", "Ru", "Ru", "Ru", "Ru", "Ru", "Ru", "Ru", "Ru", "Ru", "Ru", "Ru", "Ru", "Ru", "Ru", "Ru"], "positions_angstrom": [[-2.308, 7.611, 5.73], [-7.476, 7.611, 5.73], [-2.308, 2.301, 5.73], [-2.558, 5.991, 5.5], [-7.726, 5.991, 5.5], [2.611, 5.991, 5.5], [-6.074, 3.211, 5.828], [-6.074, 8.521, 5.828], [-0.906, 3.211, 5.828], [-7.723, 5.021, 7.372], [2.614, 5.021, 7.372], [-2.554, 5.021, 7.372], [0.01, 7.695, 7.584], [-5.159, 7.695, 7.584], [0.01, 2.385, 7.584], [-4.74, 5.485, 7.537], [-9.908, 5.485, 7.537], [0.429, 5.485, 7.537], [-3.049, 8.107, 7.29], [2.119, 2.796, 7.29], [-3.049, 2.796, 7.29], [-6.272, 3.738, 9.005], [-6.272, 9.049, 9.005], [-1.104, 3.738, 9.005], [-1.581, 6.417, 8.958], [-6.75, 6.417, 8.958], [-1.581, 1.106, 8.958], [-2.574, 7.971, 9.37], [-7.742, 7.971, 9.37], [-2.574, 2.661, 9.37], [-5.183, 5.302, 9.292], [5.154, 5.302, 9.292], [-0.015, 5.302, 9.292], [-3.675, 9.476, 9.636], [1.494, 4.165, 9.636], [-3.675, 4.165, 9.636], [-4.096, 6.883, 9.689], [1.072, 1.573, 9.689], [1.072, 6.883, 9.689], [-5.107, 8.246, 11.189], [0.062, 2.936, 11.189], [-5.107, 2.936, 11.189], [-2.66, 5.581, 11.145], [-7.829, 5.581, 11.145], [2.508, 5.581, 11.145], [-2.142, 7.848, 11.182], [-7.311, 7.848, 11.182], [-2.142, 2.537, 11.182], [-5.605, 5.204, 11.152], [4.732, 5.204, 11.152], [-0.437, 5.204, 11.152], [-4.102, 6.868, 12.687], [1.067, 1.557, 12.687], [1.067, 6.868, 12.687], [-3.651, 9.523, 12.687], [1.517, 4.212, 12.687], [-3.651, 4.212, 12.687], [-5.168, 5.31, 13.01], [0.0, 0.0, 13.01], [-0.0, 5.31, 13.01], [-2.584, 7.966, 13.01], [2.584, 2.655, 13.01], [-2.584, 2.655, 13.01], [-1.514, 6.418, 13.356], [-6.684, 6.41, 13.352], [-1.508, 1.109, 13.345], [-6.244, 3.753, 13.35], [-6.232, 9.073, 13.345], [-1.068, 3.765, 13.353], [-7.687, 5.021, 14.874], [2.677, 5.042, 14.842], [-2.536, 5.052, 14.856], [-0.06, 7.702, 14.849], [-5.269, 7.671, 14.877], [-0.053, 2.392, 14.871], [-4.749, 5.403, 14.868], [-9.874, 5.452, 14.864], [0.454, 5.431, 14.846], [-3.057, 8.062, 14.899], [2.164, 2.781, 14.876], [-3.011, 2.791, 14.877], [-6.269, 3.734, 16.388], [-6.233, 9.134, 16.337], [-1.078, 3.815, 16.411], [-1.485, 6.404, 16.391], [-6.706, 6.38, 16.378], [-1.49, 1.114, 16.355], [-2.67, 7.943, 16.756], [2.632, 2.677, 16.736], [-2.575, 2.671, 16.739], [-5.214, 5.294, 16.725], [-5.136, 10.622, 16.702], [0.03, 5.308, 16.65], [-3.651, 9.564, 17.126], [1.48, 4.219, 17.061], [-3.714, 4.189, 17.069], [-4.195, 6.822, 17.093], [1.052, 1.579, 17.073], [1.082, 6.835, 17.036], [-5.012, 8.277, 18.744], [0.073, 2.936, 18.576], [-5.336, 2.802, 18.418], [-2.606, 5.457, 18.55], [-7.87, 5.782, 18.7], [2.584, 5.612, 18.472], [-2.294, 7.666, 18.546], [-7.211, 7.923, 18.476], [-2.076, 2.534, 18.527], [-5.739, 5.011, 18.711], [4.706, 5.254, 18.692], [-0.375, 5.25, 18.774], [-5.296, 7.034, 20.47], [1.07, 1.705, 20.064], [0.19, 7.508, 20.41], [-9.005, 4.274, 20.264], [1.827, 5.217, 20.419], [-3.522, 4.85, 20.376], [-5.226, 5.283, 20.436], [0.133, 0.259, 20.421], [0.139, 5.735, 20.481], [5.805, 8.516, 22.543], [4.543, 6.054, 22.662], [8.644, 8.956, 22.599], [4.189, 10.532, 22.6], [3.13, 8.129, 22.598], [7.082, 10.953, 22.523], [1.557, 10.161, 22.502], [0.236, 7.711, 22.48], [-0.119, 12.272, 22.521], [-1.331, 9.775, 22.511], [2.698, 12.627, 22.581], [-2.899, 11.856, 22.52], [-4.005, 9.394, 22.464], [5.755, 10.081, 24.602], [4.578, 7.667, 24.673], [8.462, 10.473, 24.668], [4.177, 12.154, 24.625], [2.899, 9.656, 24.674], [1.726, 7.215, 24.588], [1.348, 11.705, 24.593], [0.186, 9.272, 24.567], [-0.183, 13.788, 24.595], [-1.422, 11.317, 24.584], [-2.644, 8.844, 24.645], [7.305, 8.026, 24.638], [-4.163, 10.892, 24.609], [5.855, 8.552, 26.782], [4.663, 6.101, 26.782], [8.638, 8.96, 26.782], [4.265, 10.594, 26.782], [3.072, 8.143, 26.782], [7.048, 11.003, 26.782], [1.482, 10.186, 26.782], [0.289, 7.735, 26.782], [-0.108, 12.228, 26.782], [-1.301, 9.778, 26.782], [2.675, 12.637, 26.782], [-2.891, 11.82, 26.782], [-4.084, 9.369, 26.782], [5.723, 10.05, 28.91], [4.53, 7.599, 28.91], [8.506, 10.458, 28.91], [4.132, 12.092, 28.91], [2.94, 9.641, 28.91], [1.747, 7.19, 28.91], [1.349, 11.684, 28.91], [0.157, 9.233, 28.91], [-0.241, 13.726, 28.91], [-1.434, 11.275, 28.91], [-2.626, 8.824, 28.91], [7.313, 8.007, 28.91], [-4.217, 10.867, 28.91]]}, "structure_relaxed_by_DFT": {"cell_angstrom": [[5.168, 5.31, 0.0], [-10.337, 5.31, 0.0], [0.0, 0.0, 34.409]], "elements": ["Al", "Al", "Al", "O", "O", "O", "O", "O", "O", "Y", "Y", "Y", "Y", "Y", "Y", "O", "O", "O", "O", "O", "O", "O", "O", "O", "O", "O", "O", "Al", "Al", "Al", "Al", "Al", "Al", "O", "O", "O", "O", "O", "O", "Y", "Y", "Y", "Y", "Y", "Y", "O", "O", "O", "O", "O", "O", "O", "O", "O", "O", "O", "O", "Al", "Al", "Al", "Al", "Al", "Al", "O", "O", "O", "O", "O", "O", "Y", "Y", "Y", "Y", "Y", "Y", "O", "O", "O", "O", "O", "O", "O", "O", "O", "O", "O", "O", "Al", "Al", "Al", "Al", "Al", "Al", "O", "O", "O", "O", "O", "O", "Y", "Y", "Y", "Y", "Y", "Y", "O", "O", "O", "O", "O", "O", "O", "O", "O", "O", "O", "O", "Al", "Al", "Al", "Ru", "Ru", "Ru", "Ru", "Ru", "Ru", "Ru", "Ru", "Ru", "Ru", "Ru", "Ru", "Ru", "Ru", "Ru", "Ru", "Ru", "Ru", "Ru", "Ru", "Ru", "Ru", "Ru", "Ru", "Ru", "Ru", "Ru", "Ru", "Ru", "Ru", "Ru", "Ru", "Ru", "Ru", "Ru", "Ru", "Ru", "Ru", "Ru", "Ru", "Ru", "Ru", "Ru", "Ru", "Ru", "Ru", "Ru", "Ru", "Ru", "Ru", "Ru", "Ru"], "positions_angstrom": [[-2.308, 7.611, 5.73], [-7.476, 7.611, 5.73], [-2.308, 2.301, 5.73], [-2.558, 5.991, 5.5], [-7.726, 5.991, 5.5], [2.611, 5.991, 5.5], [-6.074, 3.211, 5.828], [-6.074, 8.521, 5.828], [-0.906, 3.211, 5.828], [-7.723, 5.021, 7.372], [2.614, 5.021, 7.372], [-2.554, 5.021, 7.372], [0.01, 7.695, 7.584], [-5.159, 7.695, 7.584], [0.01, 2.385, 7.584], [-4.74, 5.485, 7.537], [-9.908, 5.485, 7.537], [0.429, 5.485, 7.537], [-3.049, 8.107, 7.29], [2.119, 2.796, 7.29], [-3.049, 2.796, 7.29], [-6.272, 3.738, 9.005], [-6.272, 9.049, 9.005], [-1.104, 3.738, 9.005], [-1.581, 6.417, 8.958], [-6.75, 6.417, 8.958], [-1.581, 1.106, 8.958], [-2.574, 7.971, 9.37], [-7.742, 7.971, 9.37], [-2.574, 2.661, 9.37], [-5.183, 5.302, 9.292], [5.154, 5.302, 9.292], [-0.015, 5.302, 9.292], [-3.675, 9.476, 9.636], [1.494, 4.165, 9.636], [-3.675, 4.165, 9.636], [-4.096, 6.883, 9.689], [1.072, 1.573, 9.689], [1.072, 6.883, 9.689], [-5.107, 8.246, 11.189], [0.062, 2.936, 11.189], [-5.107, 2.936, 11.189], [-2.66, 5.581, 11.145], [-7.829, 5.581, 11.145], [2.508, 5.581, 11.145], [-2.142, 7.848, 11.182], [-7.311, 7.848, 11.182], [-2.142, 2.537, 11.182], [-5.605, 5.204, 11.152], [4.732, 5.204, 11.152], [-0.437, 5.204, 11.152], [-4.102, 6.868, 12.687], [1.067, 1.557, 12.687], [1.067, 6.868, 12.687], [-3.651, 9.523, 12.687], [1.517, 4.212, 12.687], [-3.651, 4.212, 12.687], [-5.168, 5.31, 13.01], [0.0, 0.0, 13.01], [0.0, 5.31, 13.01], [-2.584, 7.966, 13.01], [2.584, 2.655, 13.01], [-2.584, 2.655, 13.01], [-1.513, 6.413, 13.342], [-6.686, 6.407, 13.339], [-1.51, 1.105, 13.329], [-6.241, 3.749, 13.336], [-6.23, 9.069, 13.333], [-1.066, 3.763, 13.34], [-7.693, 5.017, 14.859], [2.673, 5.047, 14.835], [-2.531, 5.049, 14.848], [-0.052, 7.7, 14.842], [-5.265, 7.668, 14.865], [-0.053, 2.396, 14.867], [-4.747, 5.394, 14.852], [-9.877, 5.455, 14.851], [0.455, 5.428, 14.843], [-3.053, 8.056, 14.876], [2.163, 2.784, 14.868], [-3.002, 2.781, 14.864], [-6.272, 3.737, 16.361], [-6.226, 9.132, 16.322], [-1.071, 3.816, 16.395], [-1.482, 6.412, 16.367], [-6.707, 6.382, 16.349], [-1.489, 1.115, 16.334], [-2.658, 7.943, 16.724], [2.635, 2.69, 16.717], [-2.557, 2.674, 16.726], [-5.213, 5.294, 16.695], [-5.145, 10.632, 16.682], [0.03, 5.312, 16.656], [-3.646, 9.571, 17.08], [1.501, 4.236, 17.061], [-3.705, 4.192, 17.036], [-4.188, 6.827, 17.047], [1.046, 1.598, 17.061], [1.088, 6.852, 17.024], [-5.015, 8.269, 18.674], [0.111, 2.958, 18.6], [-5.337, 2.816, 18.389], [-2.615, 5.469, 18.505], [-7.862, 5.77, 18.623], [2.586, 5.648, 18.478], [-2.296, 7.677, 18.522], [-7.2, 7.9, 18.449], [-2.041, 2.539, 18.514], [-5.726, 5.047, 18.633], [4.719, 5.267, 18.636], [-0.388, 5.269, 18.684], [-5.298, 7.054, 20.439], [1.152, 1.673, 20.076], [0.31, 7.457, 20.334], [-9.026, 4.24, 20.21], [1.74, 5.02, 20.369], [-3.57, 4.843, 20.316], [-5.264, 5.303, 20.362], [0.143, 0.246, 20.347], [0.101, 5.7, 20.397], [5.813, 8.521, 22.456], [4.535, 6.036, 22.561], [8.663, 8.958, 22.488], [4.184, 10.518, 22.514], [3.133, 8.118, 22.476], [7.057, 10.918, 22.455], [1.54, 10.148, 22.429], [0.261, 7.699, 22.403], [-0.111, 12.247, 22.473], [-1.319, 9.762, 22.428], [2.722, 12.626, 22.467], [-2.916, 11.828, 22.412], [-4.013, 9.38, 22.394], [5.728, 10.067, 24.504], [4.556, 7.635, 24.524], [8.491, 10.455, 24.541], [4.155, 12.12, 24.501], [2.924, 9.643, 24.556], [1.749, 7.205, 24.483], [1.366, 11.698, 24.493], [0.165, 9.258, 24.481], [-0.207, 13.759, 24.5], [-1.43, 11.284, 24.474], [-2.61, 8.846, 24.528], [7.328, 8.022, 24.51], [-4.187, 10.89, 24.498], [5.851, 8.538, 26.627], [4.658, 6.087, 26.627], [8.634, 8.947, 26.627], [4.261, 10.581, 26.627], [3.068, 8.13, 26.627], [7.044, 10.989, 26.627], [1.478, 10.172, 26.627], [0.285, 7.721, 26.627], [-0.113, 12.215, 26.627], [-1.305, 9.764, 26.627], [2.67, 12.623, 26.627], [-2.896, 11.806, 26.627], [-4.088, 9.355, 26.627], [5.718, 10.036, 28.755], [4.526, 7.585, 28.755], [8.502, 10.445, 28.755], [4.128, 12.079, 28.755], [2.935, 9.628, 28.755], [1.743, 7.177, 28.755], [1.345, 11.67, 28.755], [0.152, 9.219, 28.755], [-0.245, 13.713, 28.755], [-1.438, 11.262, 28.755], [-2.631, 8.811, 28.755], [7.309, 7.994, 28.755], [-4.221, 10.853, 28.755]]}, "notes_on_the_results": {"warnings": ["The film wasn't laid on the reconstruction whose surface energy is given, but on a costlier one. On the lower one its height, its structure and any barrier could differ a good deal."], "why_null": "Values of work_of_adhesion_J_per_m2, work_to_part_J_per_m2, work_to_part_before_sides_relax_J_per_m2, work_to_part_by_PET_MAD_J_per_m2, given_back_as_sides_relax_J_per_m2, contact_angle_degrees, electron_barrier_with_HSE06_edges_eV and barrier_range_over_the_middle_atoms_eV that aren't known to be sound are left out."}, "run_times": ["search of a film's placings with PET-MAD (172 atoms): 220 s on 16 vCPUs (AMD EPYC).", "r²SCAN+rVV10 relaxation of a slab, 5 runs (52 to 172 atoms): 94 to 1,496 s each on 16 vCPUs (AMD EPYC, Intel Xeon).", "r²SCAN+rVV10 levels of a slab (172 atoms): 459 s on 16 vCPUs (Intel Xeon)."]}